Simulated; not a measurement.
{"formula": "Fe2TeSe", "space_group": "P4mm", "property": "Bader charges", "method": {"name": "r²SCAN+rVV10, with Bader's analysis of the density", "program": "our DFT code", "known_error": "In our tests on over 100 crystals, our DFT code's and VASP's mean charges of an element differed by 0.01 e in the median, and by about 0.3 e at most, in perchlorates, where our DFT code's match a calculation with all the electrons."}, "notes": ["Sites are numbered by element in the order of the structure's list, and are given only where an element's atoms differ by 0.05 e or more.", "A Bader charge is not an oxidation state: in a salt it's usually smaller, and in an alloy it also counts how the atoms share the space.", "Our own script averages the atoms' charges, and gives any maximum of the density on a bond between two like atoms of a non-metal or metalloid to those atoms.", "The values leave out spin–orbit coupling.", "The remaining notes are on the crystal's structure and ground state.", "In square sheets of Fe in tetrahedra, r²SCAN gives moments that are too large, and often a gap. Real crystals with such sheets are mostly metals, with smaller moments or, as in FeSe and LiFeAs, no magnetic order.", "r²SCAN+rVV10 can choose the wrong magnetic order, or give one to a crystal that really has none."], "structure": {"cell": {"a": 5.469, "c": 6.096}, "sites": [["Fe", "4d", 0.2671, 0.2671, 0.6122], ["Te", "1a", 0, 0, 0.3409], ["Te", "1b", 0.5, 0.5, 0.2918], ["Se", "2c", 0.5, 0, 0.8534]], "relaxed_in": "r²SCAN+rVV10", "starting_structure": "a calculated one from the Alexandria database"}, "values": {"mean_charges_e": {"Fe": 0.63, "Te": -0.5, "Se": -0.75}, "charges_of_unlike_sites_e": {"Te1": -0.54, "Te2": -0.47}, "mean_basin_volumes_Å3": {"Fe": 13.1, "Te": 35.9, "Se": 29.1}}, "ground_state": {"method": "r²SCAN+rVV10", "program": "our DFT code", "energy_above_hull_meV_per_atom": 0, "magnetic_order": "antiferromagnetic"}, "notes_on_the_results": {"notes": ["The remaining notes are on the crystal's structure and ground state.", "The crystal's relaxation began in space group P4mm with 4 atoms in the primitive cell, and didn't keep that symmetry."]}, "run_times": {"this_property": ["Our DFT code, r²SCAN+rVV10 single point with Bader charges (16 atoms, 784 k-points, spin-polarised): 2.1 min on 16 vCPUs (AMD EPYC)."]}}